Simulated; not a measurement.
{"formula": "Ba2AuScO6", "space_group": "Fm-3m", "property": "dielectric response", "method": {"name": "r²SCAN perturbation theory, at 0 K", "program": "dft"}, "notes": ["The indices and the reflectance, at normal incidence, hold well below the gap and above the vibrations, and the polarisability is by Clausius and Mossotti's relation.", "Tensors have x along a and y in the plane of a and b, and a Born tensor is that of the atom at its site's listed position, with a row for each direction of the field.", "The listed frequencies are harmonic, at Γ and transverse, with each degenerate set given once. Stability away from Γ wasn't calculated.", "The values leave out spin–orbit coupling.", "The remaining notes are on the crystal's structure and ground state.", "In our tests on compounds of Rh, Ir, Pd, Pt or Au with oxygen or a halogen, the gap in r²SCAN was typically 30 to 50% narrower than HSE06's, which may itself be too wide."], "caution": "Some of these results are doubtful; see the notes after them.", "values": {"static_permittivity": 22.9, "electronic_permittivity": 5.91, "ionic_permittivity": 17.0, "refractive_index": 2.43, "principal_refractive_indices": [2.431, 2.431, 2.431], "birefringence": 0.0, "reflectance_below_the_gap": 0.174, "electronic_polarisability_Å3_per_formula_unit": 20.3, "static_permittivity_tensor": [[22.9, 0, 0], [0, 22.9, 0], [0, 0, 22.9]], "electronic_permittivity_tensor": [[5.91, 0, 0], [0, 5.91, 0], [0, 0, 5.91]], "born_charges_e": [{"site": "Ba", "mean": 2.73}, {"site": "Au", "mean": 3.45}, {"site": "Sc", "mean": 6.1}, {"site": "O", "mean": -2.5, "tensor": [[-4.44, 0, 0], [0, -1.53, 0], [0, 0, -1.53]]}], "infrared_active_frequencies_cm-1": [130, 256, 321, 562], "permittivity_that_each_adds": [5.97, 7.84, 0.84, 2.38], "other_optical_frequencies_cm-1": [120, 121, 277, 325, 624, 716], "highest_polar_longitudinal_frequency_cm-1": 701}, "structure": {"cell": {"a": 8.189}, "sites": [["Ba", "8c", 0.25, 0.25, 0.25], ["Au", "4a", 0, 0, 0], ["Sc", "4b", 0.5, 0.5, 0.5], ["O", "24e", 0.2449, 0, 0]], "relaxed_in": "r²SCAN", "starting_structure": "a calculated one from the Open Quantum Materials Database"}, "ground_state": {"method": "r²SCAN", "program": "dft", "energy_above_hull_meV_per_atom": 1, "magnetic_order": "none"}, "notes_on_the_results": {"notes": ["The k-mesh may be coarse for the vibrations. It wasn't refined further, since a small error in their forces would change the static permittivity by under 4%.", "Of the 17.0 that the ions add to the mean permittivity, 7.84 comes from the vibration at 256 cm⁻¹ (kinetic energy 86% Sc and 12% O), 5.97 from that at 130 cm⁻¹ (54% Ba, 32% Au and 12% O) and 2.38 from that at 562 cm⁻¹ (91% O). The polar vibrations' mean frequency, weighted by what each adds and taken over inverse squares, is 186 cm⁻¹.", "The lowest optical vibration's kinetic energy is 100% O, and the highest one's 100% O.", "The structure's symmetry forbids piezoelectricity."], "on_the_method": {"known_error": "In our tests against measurements, in r²SCAN, electronic permittivities over 5, in transition metals' compounds, were typically 16% too high (12 crystals), and static ones from 20 to 40 were 16% off (20, mostly measured at room temperature)."}}, "run_times": {"this_property": ["r²SCAN DFPT Γ-point phonons, permittivity and Born charges with their ground state (10 atoms, 5×5×5 k-mesh, 7×7×7 k-mesh for the density and further k-points of its own for the field's response): 50 s on 16 vCPUs (Intel Xeon)."]}}